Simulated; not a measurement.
{"formula": "Y2O3", "space_group": "Pnma", "property": "point defect", "of": {"defect": "F on O's site", "site": ["O", "4c", 0.0255, 0.25, 0.3916]}, "method": {"name": "HSE06 supercell at one k-point, with the atoms held where r²SCAN left them after a search in PBEsol, and corrected for its size", "program": "VASP 6.6.1, with our DFT code for the band gap and the permittivities, and pydefect 0.10.1 for the correction", "known_error": "Twenty donors' levels were 0.13 eV from measured ones on average, but the eight deeper than 0.1 eV were 0.3 off and the worst 1.2."}, "notes": ["Charges from +1 to −1 were calculated, in a supercell of 120 atoms whose images lie 11.6 Å apart. There, at one mean-value k-point, away from Γ, VASP relaxed twelve defect structures with PBEsol, and then, with r²SCAN, the best at each charge that the defect held. A relaxation stops, often at its first step in the second functional, once it is predicted to gain under 4 meV more in the first or 8 meV in the second, and that gain is counted. One that runs out of steps may have up to 50 meV left. The size correction (after Kumagai and Oba) uses a static permittivity of 20 to 31 by axis. Of three sites it is on the one that is lowest at a charge of +1, by 0.08 and 0.36 eV in PBEsol. Its other charges were started only there, and on another site its levels may differ.", "Only the nearest neighbours are listed, so longer bonds may be left out.", "The remaining notes are on the crystal's structure and ground state.", "The gap in r²SCAN is typically 20 to 30% too narrow, by our tests."], "caution": "Some of these results are doubtful; see the notes after them.", "structure": {"cell": {"a": 5.975, "b": 3.315, "c": 12.926}, "sites": [["Y", "4c", 0.1822, 0.25, 0.198], ["Y", "4c", 0.2594, 0.25, 0.9492], ["O", "4c", 0.0255, 0.25, 0.3916], ["O", "4c", 0.1287, 0.25, 0.7806], ["O", "4c", 0.3614, 0.25, 0.5631]], "relaxed_in": "r²SCAN", "starting_structure": "a calculated one from the Materials Cloud three-dimensional crystals database, as copied in the data set Massive Atomic Diversity"}, "values": {"host_band_gap_eV": 4.28, "stable_charges": [1, 0], "transition_levels": [{"charges": "+1/0", "above_valence_band_eV": 4.26, "below_conduction_band_eV": 0.02, "kind": "shallow donor"}]}, "ground_state": {"method": "r²SCAN", "program": "our DFT code", "energy_above_hull_meV_per_atom": 101, "magnetic_order": "none"}, "notes_on_the_results": {"notes": ["VASP then ran HSE06 on two of the defect's structures and on the perfect cell, with the atoms held. Those are the states that were stable in r²SCAN or might become so, and the hybrid hasn't tested any other charge. The valence-band top is the perfect cell's highest level, moved by r²SCAN's step from its k-point to the true top, and the gap of 4.3 eV is HSE06's by our DFT code.", "As the Fermi level rises through the gap, the defect's charge goes from +1 to 0. (+1/0) is shallow: no deeper state of its electron was found, and a hydrogen-like model with a calculated band mass of 0.68 free-electron masses binds it by roughly 0.016 eV. No negative state was found to be stable in the gap.", "Counting from the valence-band top, the study from r²SCAN's energies, in the same gap, has (+1/0) shallow, about 0.016 eV from the conduction-band bottom by a hydrogen-like model.", "At a charge of +1, it has 5 Y at 2.32 to 2.79 Å, where O had 5 Y at 2.23 to 2.67 Å.", "In HSE06 some of the charge is in a band at a charge of 0, so that state is left out.", "At a charge of −1 the extra electrons spread widely from each of the search's usual starting structures that settled in PBEsol, whose conduction band lies too low. So four distorted starting structures were relaxed again at a k-point where that band lies 0.44 eV higher. None gave a settled structure with those electrons localised in the gap. A DX centre isn't ruled out.", "These further numbers aren't settled. A state at a charge of 0 isn't counted, since some of the charge is in a band. If it is counted, then by HSE06's own states, at +1 and 0, (+1/0) lies 0.15 eV inside the conduction band. The energy of so spread an electron depends on the cell. At its one k-point, the perfect crystal's lowest empty level lies 0.31 eV above the conduction-band bottom, and the electron gains up to 0.09 eV by exchange with itself.", "A shallow level's depth isn't the hybrid's own, since the model takes its mass and permittivity from the study in r²SCAN. HSE06 often makes so wide a gap too narrow, by a few tenths of an eV or, in the widest, by over 2 eV, so levels may lie further from one edge or both than is given, and one just inside the true gap may be missed.", "The remaining notes are on the crystal's structure and ground state.", "The crystal lies 101 meV per atom above another structure of this formula, a measured one (COD 1513300) in space group Ia-3."]}, "run_times": {"this_property": ["Our DFT code, r²SCAN single point (20 atoms, 36 k-points): 11 s on 4 vCPUs (AMD EPYC).", "Our DFT code, HSE06 single point with band energies (20 atoms, 24 k-points, bands at 2 k-points): 54 s on 16 vCPUs (AMD EPYC).", "Our DFT code, r²SCAN single point with band energies (20 atoms, 135 k-points, bands at 4 k-points): 18 s on 4 vCPUs (AMD EPYC).", "Our DFT code, r²SCAN DFPT Γ-point phonons, permittivity and Born charges with their ground state (20 atoms, 36 k-points, further k-points of its own for the field's response): 48 s on 16 vCPUs (AMD EPYC).", "pydefect, finite-size charge corrections, 14 runs: 2 to 3 s each on 4 vCPUs (AMD EPYC), summing to 38 s.", "Its runs, timed or not, include those on the perfect crystal, and the semilocal search for the defect's structures."]}}